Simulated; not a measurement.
{"formula": "Au8Al2Sn", "space_group": "C2/m", "property": "plasma frequency and Fermi velocity", "method": {"name": "r²SCAN", "program": "The DFT code and BoltzTraP2 26.3.1", "known_error": "In our tests on 28 metals, its plasma frequencies missed the measured ones by 13% in the median and were mostly too high, most of all in the magnets Fe and FeSn, at 1.7 and 2.6 times the measured."}, "notes": ["BoltzTraP2 interpolated the bands from 2240 irreducible k-points. The sums over the Fermi surface are at 300 K, without spin–orbit coupling. The plasma frequency is Drude's, unscreened. All electrons are taken to have one mean free path λ, which isn't calculated. Correlations that make electrons heavier are left out."], "structure": {"cell": {"a": 16.183, "b": 3.812, "c": 6.651, "beta": 105.24}, "sites": [["Au", "4i", 0.0919, 0, 0.4411], ["Au", "4i", 0.1767, 0, 0.9386], ["Au", "4i", 0.3194, 0, 0.7309], ["Au", "4i", 0.4522, 0, 0.2756], ["Al", "4i", 0.2959, 0, 0.3305], ["Sn", "2a", 0, 0, 0]], "relaxed_in": "r²SCAN", "starting_structure": "a calculated one from the Alexandria database"}, "values": {"plasma_frequency_eV": 5.85, "rms_fermi_velocity_1e5_m_per_s": 9.74, "resistivity_times_mean_free_path_1e-16_ohm_m2": 14.9, "lowest_plasma_frequency_eV": 5.74, "highest_plasma_frequency_eV": 5.94, "resistivity_times_mean_free_path_along_best_axis_1e-16_ohm_m2": 14.2, "resistivity_times_mean_free_path_along_worst_axis_1e-16_ohm_m2": 15.4}, "ground_state": {"method": "r²SCAN", "program": "dft", "energy_above_hull_meV_per_atom": 44, "magnetic_order": "none"}, "notes_on_the_results": {"notes": ["The plasma frequency is 5.94 eV at 7° from a, 5.86 along b and 5.74 at 7° from the normal to the ab plane, with a root mean square of 5.85. On their own k-mesh, these sums have 0.25 states per eV and atom at the Fermi level.", "The resistivity times λ is 14.2 × 10⁻¹⁶ Ω m² at 4° from the normal to the bc plane, 15.0 along b and 15.4 at 4° from c, with a harmonic mean of 14.9."]}, "run_times": {"this_property": ["r²SCAN single point with band energies, 9 runs (11 atoms, 240 k-points): from 13 s (bands at 112 k-points) to 33 s (bands at 854 k-points) on 16 vCPUs (AMD EPYC), summing to 3.5 min.", "BoltzTraP2, band interpolation and Boltzmann transport, 4 runs (11 atoms, 6 bands): from 11 s (112 irreducible k-points) to 36 s (2,240 irreducible k-points) on 4 vCPUs (AMD EPYC), summing to 80 s.", "Together these used 62 vCPU-minutes."]}}